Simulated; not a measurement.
{"subject": "Diffusion of one Co adatom on Cu(111) with Ni in a quarter of its top layer", "series": ["Adatoms on Cu(111) with Ni in a quarter of its top layer, in which the adatom changes", "Co adatoms on Cu(111), with a solute in a quarter of its top layer, in which the solute changes"], "substrate": "The cell has Cu₆₀Ni₄ and one adatom, in 10.07 × 10.07 Å at 60°, and is 21.7 Å high. It was cut from the fcc crystal (a = 3.561 Å in r²SCAN+rVV10), with close-packed rows along x, and its lowest 32 atoms are held. The added element's arrangement is a chosen model, p(2×2), and wasn't compared with others, such as mixed, clustered or misfitted ones. The clean slab was relaxed in each semilocal method, also from one random shake, which found nothing lower by over 0.02 eV. No other reconstruction was tried, whatever the real face does.", "method": {"r²SCAN+rVV10": "Plane-wave PAW in the DFT code, with a cutoff of 510 eV (the middle of a smooth one), 3 × 3 k-points centred on Γ, Gaussian smearing of 0.15 eV extrapolated to zero, and a dipole correction. Spin is collinear, with a free moment. Each site and saddle is converged to 0.03 eV/Å on DFT's own forces, and each saddle's DFT curvature along its path is negative or nearly zero, unless a doubt says otherwise. Forces had an SCF tolerance of 1e-6 eV an atom, which is looser than the default. Each energy had the default, and the program's search for lower electronic states.", "PBEsol": "Converged in the same way at its own lattice constant (+0.1%), with a cutoff of 420 eV. Its points began at r²SCAN+rVV10's, and it had no search of its own for other sites or paths.", "RPBE": "Converged in the same way at its own lattice constant (+3.2%), with a cutoff of 420 eV. Its points began at r²SCAN+rVV10's, and it had no search of its own for other sites or paths.", "search": "The learned potential PET-OMat-S v1.0.0, corrected to this case's 23 r²SCAN+rVV10 points, proposed the structures. From 10 unlike places it found 4 sites and traced 7 paths between sites, and 6 exchanges with one surface atom, of which DFT followed the lowest if it came within about 0.6 eV of the hops. Every energy here is DFT's, but which sites a saddle joins, and the stability of each point in other directions, rest on that corrected potential. An exchange that DFT didn't follow can still end far below the adatom's lowest site.", "left_out": "The energies have no zero-point or thermal part, and no spin–orbit coupling. The cell is neutral, and the surface has no defects but those named."}, "known_errors": ["No measurement on a strained, capped, alloyed or partly covered metal was compared. Against 87 measured barriers on flat faces, mostly of metals, r²SCAN+rVV10's median error is 26% (0.08 eV), more often too high than too low, which misses our mark of 20%. Between cases that share an adatom or a substrate and differ by over 0.1 eV, it has the right order in 169 of 186 pairs, with a mean error of 47% of the mean difference. The measurements have errors too, and those of different laboratories sometimes differ severalfold. On the 67 that all three have, the median errors are 25% in r²SCAN+rVV10, 26% in PBEsol and 19% in RPBE.", "Against 26 measured adsorption energies of metal atoms, nearly all on metals, r²SCAN+rVV10's median error is 26% (0.53 eV; always guessing the measured median gives 15%), and it binds too strongly in 21. That misses our mark of 10%.", "A harder search from other starts, begun on another potential, was made for 24 random cases of this sort. It changed none of 31 barriers by over 0.03 eV, and 2 more had a value in only one of the searches. Rearranged structures are only met by chance, and it met one over 0.1 eV below the usual search's lowest in 1 of those cases. In one its lowest site was 1.6 eV (20%) higher.", "In 15 random cases on flat metals, two more layers with a finer k-mesh and more vacuum changed barriers by a mean of 0.01 eV (2% of their mean size) and at most 0.03 eV, and adsorption energies by a mean of 0.04 eV (1% or less of their mean size) and at most 0.14 eV. In 1 case the larger cell gave no barrier. In one more the two cells' lowest sites were unlike structures, 2.8 eV apart.", "In 11 random cases on flat metals, a wider cell changed barriers by a mean of 0.01 eV (3% of their mean size) and at most 0.07 eV, and adsorption energies by a mean of 0.04 eV (1% of their mean size) and at most 0.11 eV. In one more the two cells' lowest sites were unlike structures, 1.1 eV apart."], "meanings": "An adsorption energy is from the clean slab and the free atom, and is negative where the atom binds. A barrier for hopping is the highest saddle on the lowest route that was found from the adatom's lowest site to a copy of it, less that site's energy. A structure counts as rearranged, and not as a site, if an atom of the slab has left its place, or if the adatom lies over 2 Å below where it would touch the slab from above (by covalent radii).", "energies_eV": {"barrier for hopping, in the easiest direction": {"r²SCAN+rVV10": 0.312, "PBEsol": 0.412, "RPBE": 0.331}, "adsorption energy": {"r²SCAN+rVV10": -3.365, "PBEsol": -3.641, "RPBE": -2.625}}, "agreement_between_methods": ["The barrier for hopping spans 0.100 eV among these 3 methods, or 28% of their mean size.", "The adsorption energy spans 1.016 eV among these 3 methods, or 32% of their mean size.", "They agree on the sign of each energy that more than one of them gives."], "rates_per_second": {"about": "At 25, 100, 250 and 400 °C, for crossing one copy of that saddle from the site that its barrier counts from, by transition-state theory with no tunnelling or recrossing. Every method takes r²SCAN+rVV10's prefactors, which treat the adatom alone, on a held slab, as a quantum harmonic oscillator. The prefactors haven't been checked against measurements, and an error of 0.1 eV in a barrier changes a rate 49-fold at 25 °C and 5.6-fold at 400 °C.", "hopping, in the easiest direction": {"prefactor": "2.2e12, 2.2e12, 2.2e12, 2.2e12 (from vibrations of 2.2, 3.3 and 6.1 THz at the site, and 3.4 and 5.9 THz across the saddle)", "r²SCAN+rVV10": "1.2e7, 1.4e8, 2.2e9, 1.0e10", "PBEsol": "2.4e5, 6.1e6, 2.4e8, 1.8e9", "RPBE": "5.7e6, 7.6e7, 1.4e9, 7.4e9", "fastest_over_slowest": "49, 22, 9.2, 5.6"}}, "routes_in_r²SCAN+rVV10": {"barrier for hopping, in the easiest direction": "Routes of this height span the whole plane. On the corrected potential one of them has 4 moves, of 1.1, 1.8, 1.8 and 1.1 Å, and advances by (-5.0, 0.0) Å."}, "sites_and_saddles_in_r²SCAN+rVV10": {"lowest site": {"place": "0.3 Å from an fcc hollow (above no atom of the second layer)", "nearest_neighbours_A": "1 Ni at 2.22, 2 Cu at 2.42", "height_over_the_clean_slab's_outermost_atom_A": 1.75, "most_displaced_atom_of_the_slab": "Ni, by 0.08 Å", "adatom's_Bader_charge_e": 0.23, "adatom's_Hirshfeld_moment_muB": 2.25, "cell's_moment_muB": 2.83, "change_in_the_work_function_eV": -0.52, "atoms_around_the_adatom_A": "Co 0.00 0.00 0.00; Ni 1.01 -0.58 -1.89; Cu -0.31 1.65 -1.74; Cu -1.58 -0.56 -1.74; Cu 2.20 1.61 -1.71; Cu -0.30 -2.71 -1.71; Cu -2.82 1.63 -1.74; Cu 3.49 -0.56 -1.75; Cu 2.23 -2.74 -1.75; Cu 0.96 0.90 -3.81; Cu -0.30 -1.29 -3.81; Cu -1.55 0.90 -3.79"}, "saddle of the hop": {"energy_over_the_lowest_site_eV": 0.312, "place": "0.3 Å from an fcc hollow (above no atom of the second layer)", "nearest_neighbours_A": "2 Cu at 2.33, 1 Cu at 2.49", "height_over_the_clean_slab's_outermost_atom_A": 1.81, "most_displaced_atom_of_the_slab": "Cu, by 0.10 Å", "adatom's_Bader_charge_e": 0.23, "adatom's_Hirshfeld_moment_muB": 2.16, "cell's_moment_muB": 2.45, "change_in_the_work_function_eV": -0.54, "adatom's_rough_share_of_the_motion_along_the_path": 0.9, "atoms_around_the_adatom_A": "Co 0.00 0.00 0.00; Cu -0.30 1.35 -1.87; Cu 1.02 -0.96 -1.87; Cu -1.52 -0.89 -1.77; Ni 2.20 1.26 -1.85; Ni -2.80 1.28 -1.88; Ni -0.28 -3.09 -1.88; Cu 0.98 0.55 -3.87; Cu 0.98 3.48 -1.81; Cu 3.51 -0.91 -1.81; Cu -1.54 0.55 -3.86"}, "other site 1": {"energy_over_the_lowest_site_eV": 0.009, "place": "0.4 Å from an hcp hollow (above an atom of the second layer)", "nearest_neighbours_A": "1 Ni at 2.22, 2 Cu at 2.42", "height_over_the_clean_slab's_outermost_atom_A": 1.75, "most_displaced_atom_of_the_slab": "Ni, by 0.09 Å", "adatom's_Bader_charge_e": 0.23, "adatom's_Hirshfeld_moment_muB": 2.25, "cell's_moment_muB": 2.83, "change_in_the_work_function_eV": -0.52, "atoms_around_the_adatom_A": "Co 0.00 0.00 0.00; Ni -1.01 0.57 -1.89; Cu 1.60 0.54 -1.73; Cu 0.32 -1.66 -1.73; Cu 0.30 2.70 -1.71; Cu -2.19 -1.62 -1.71; Cu 2.83 -1.64 -1.74; Cu 0.31 -0.18 -3.81; Cu -2.22 2.73 -1.75; Cu -3.48 0.54 -1.75"}, "other site 2": {"energy_over_the_lowest_site_eV": 0.307, "place": "an fcc hollow (above no atom of the second layer)", "nearest_neighbours_A": "3 Cu at 2.36", "height_over_the_clean_slab's_outermost_atom_A": 1.81, "most_displaced_atom_of_the_slab": "Cu, by 0.04 Å", "adatom's_Bader_charge_e": 0.23, "adatom's_Hirshfeld_moment_muB": 2.15, "cell's_moment_muB": 2.41, "change_in_the_work_function_eV": -0.54, "atoms_around_the_adatom_A": "Co 0.00 0.00 0.00; Cu 0.00 1.49 -1.83; Cu 1.29 -0.75 -1.83; Cu -1.29 -0.75 -1.83; Ni 2.51 1.45 -1.87; Ni -2.51 1.45 -1.87; Ni 0.00 -2.90 -1.87; Cu 1.26 0.73 -3.86; Cu -1.26 0.73 -3.86; Cu 0.00 -1.46 -3.86"}}, "clean_surface": {"work_function_eV": {"r²SCAN+rVV10": 5.0, "PBEsol": 5.02, "RPBE": 4.66}, "top_layer's_d_band_centre_from_the_Fermi_level_eV": {"r²SCAN+rVV10": {"Cu": -2.49, "Ni": -1.05}}}, "free_atom": {"moment_muB": {"r²SCAN+rVV10": 3.0, "PBEsol": 3.0, "RPBE": 3.0}}, "run_times": ["r²SCAN+rVV10 relaxation of a bulk metal in the DFT code (1 atoms): 8 s on 8 vCPUs (AMD EPYC).", "r²SCAN+rVV10 relaxation of a clean slab (64 atoms): 502 s on 16 vCPUs (AMD EPYC).", "search for sites and paths on the learned potential PET-OMat-S v1.0.0 (65 atoms): 246 s on 8 vCPUs (AMD EPYC).", "r²SCAN+rVV10 single points that steer the search in the DFT code, 6 runs (65 atoms): 297 to 1,171 s each on 16 vCPUs (AMD EPYC, Intel Xeon, Intel Xeon 6975P-C).", "search for sites and paths on the learned potential PET-OMat-S v1.0.0, corrected to the DFT points so far, 5 runs (65 atoms): 125 to 243 s each on 8 vCPUs (AMD EPYC, Intel Xeon).", "r²SCAN+rVV10 points that settle a minimum, and its search for lower states, in the DFT code, 4 runs (65 atoms): 1,233 to 2,425 s each on 16 vCPUs (AMD EPYC, Intel Xeon).", "r²SCAN+rVV10 points that settle a saddle, and its search for lower states, in the DFT code, 2 runs (65 atoms): 2,118 to 2,119 s each on 16 vCPUs (AMD EPYC, Intel Xeon).", "r²SCAN+rVV10 single point of a clean slab, with the search for lower states, in the DFT code (64 atoms): 1,170 s on 16 vCPUs (AMD EPYC).", "r²SCAN+rVV10 states of a free atom in the DFT code (1 atoms): 152 s on 8 vCPUs (AMD EPYC).", "r²SCAN+rVV10 single points for the adatom's vibrations in the DFT code, 2 runs (65 atoms): 1,282 to 1,927 s each on 16 vCPUs (Intel Xeon 6975P-C).", "PBEsol relaxation of a bulk metal in the DFT code (1 atoms): 7 s on 8 vCPUs (AMD EPYC).", "PBEsol relaxation of a clean slab, 2 runs (64 atoms): 30 to 295 s each on 16 vCPUs (AMD EPYC).", "PBEsol single point of a clean slab, with the search for lower states, in the DFT code (64 atoms): 412 s on 16 vCPUs (Intel Xeon).", "PBEsol states of a free atom in the DFT code (1 atoms): 26 s on 8 vCPUs (AMD EPYC).", "PBEsol points that settle a minimum, and its search for lower states, in the DFT code, 2 runs (65 atoms): 390 to 908 s each on 16 vCPUs (Intel Xeon).", "PBEsol points that settle a saddle, and its search for lower states, in the DFT code (65 atoms): 363 s on 16 vCPUs (AMD EPYC).", "RPBE relaxation of a bulk metal in the DFT code (1 atoms): 6 s on 8 vCPUs (AMD EPYC).", "RPBE relaxation of a clean slab, 2 runs (64 atoms): 35 to 287 s each on 16 vCPUs (AMD EPYC).", "RPBE single point of a clean slab, with the search for lower states, in the DFT code (64 atoms): 261 s on 16 vCPUs (AMD EPYC).", "RPBE states of a free atom in the DFT code (1 atoms): 30 s on 8 vCPUs (AMD EPYC).", "RPBE points that settle a minimum, and its search for lower states, in the DFT code, 2 runs (65 atoms): 312 to 435 s each on 16 vCPUs (AMD EPYC, Intel Xeon).", "RPBE points that settle a saddle, and its search for lower states, in the DFT code (65 atoms): 1,034 s on 16 vCPUs (Intel Xeon)."]}